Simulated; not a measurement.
{"formula": "MgIr2Sn2", "space_group": "P-3m1", "property": "relaxed structure and formation energy", "method": {"name": "r²SCAN", "program": "our DFT code", "known_error": "On alloys and other crystals with few anions or none in our tests, it missed measured formation enthalpies by 0.05 eV per atom and volumes by 1.5% on average. Its competing phases and elements may have used any of our builds. Put on one zero, their energies agreed within 0.13 meV per atom in nine of ten, but about one magnetic run in fifty ended in another state."}, "notes": ["A learned potential took the relaxation's first steps, and DFT finished it. No distortion of lower symmetry was looked for, except any that an order of spins or orbitals brings, so the crystal may be unstable against one.", "The values with spin–orbit coupling rest on a further run, with no atom moved. All the others leave it out. In our tests on six compounds, our DFT code and VASP differed by 0.01 eV per atom on average in the coupling's effect on the formation energy.", "The hull is built from a list of measured and predicted phases of these elements, in the same method. Most of those were relaxed by a learned potential and then loosely by DFT, which in a few left the potential's cell as it was.", "In our tests the cohesive energies of 22 transition metals missed by 0.4 eV per atom on average, and a compound carries its elements' errors in proportion.", "The states at the Fermi level are averaged over about 0.1 eV.", "The formation energy is relative to hcp Mg, fcc Ir and grey Sn.", "r²SCAN puts grey tin, the reference for Sn, about 0.1 eV per atom too far below white tin, the metal (against the real difference in Mehl et al., arXiv:2010.07168). So a metal's formation energy can be about 0.1 eV too high for each Sn atom, as our fit to measured intermetallics also finds, with a wide scatter. That changes its energy above the hull only where elemental Sn is a competing phase."], "values": {"formation_energy_eV_per_atom": -0.348, "energy_above_hull_meV_per_atom": 24, "cohesive_energy_eV_per_atom": 4.84, "band_gap_eV": 0.0, "states_at_fermi_level_per_eV_per_atom": 0.37, "unenhanced_sommerfeld_coefficient_mJ_per_K2_per_mol_of_atoms": 0.87, "density_g_per_cm3": 11.42, "volume_Å3_per_atom": 18.8, "magnetic_order": "none", "formation_energy_with_spin_orbit_eV_per_atom": -0.32, "band_gap_with_spin_orbit_eV": 0.0, "states_at_fermi_level_with_spin_orbit_per_eV_per_atom": 0.39, "dimensions_of_bonding": 3, "is_polar": false, "nearest_neighbours_Å": {"Ir–Sn": 2.67, "Mg–Ir": 2.75}, "neighbours": {"Mg": "6 Ir at 2.75 Å and 6 Sn at 3.16 Å", "Ir": "5 Sn (1 at 2.67, 3 at 2.72 and 1 at 2.76 Å) and 3 Mg at 2.75 Å", "Sn": "5 Ir (1 at 2.67, 3 at 2.72 and 1 at 2.76 Å), 3 Sn at 3.15 Å and 3 Mg at 3.16 Å"}, "shortest_distances_of_other_pairs_Å": {"Ir–Ir": 3.2}, "lowest_mixture_of_other_formulas": [{"formula": "IrSn2", "space_group": "Fm-3m", "share_of_atoms": 0.45, "formation_energy_eV_per_atom": -0.298, "structure_is_from": "the Materials Project"}, {"formula": "Mg2Ir3Sn", "space_group": "P-3m1", "share_of_atoms": 0.45, "formation_energy_eV_per_atom": -0.427, "structure_is_by_analogy": true}, {"formula": "Mg2IrSn", "space_group": "P6_3/mmc", "share_of_atoms": 0.1, "formation_energy_eV_per_atom": -0.452, "structure_is_from": "OQMD"}], "energy_above_that_mixture_meV_per_atom": 24}, "structure": {"cell": {"a": 4.468, "c": 5.435}, "sites": [["Mg", "1a", 0, 0, 0], ["Ir", "2d", "1/3", "2/3", 0.1735], ["Sn", "2d", "1/3", "2/3", 0.6656]], "relaxed_in": "r²SCAN", "before_relaxation": {"source": "a calculated one from the Alexandria database", "space_group": "P-3m1", "cell": {"a": 4.508, "c": 5.485}, "sites": [["Mg", "1a", 0, 0, 0], ["Ir", "2d", "1/3", "2/3", 0.1734], ["Sn", "2d", "1/3", "2/3", 0.6654]]}}, "notes_on_the_results": {"notes": ["Another structure of this formula, one built by analogy with a form of MgNi₂Sn₂, in space group Pmmn, lies 22 meV per atom below the crystal. That structure has a formation energy of −0.370 eV per atom and 18.8 Å³ per atom, and is listed with 10 atoms in its primitive cell. On its own mesh of k-points, that structure's gap is zero in r²SCAN.", "The relaxed crystal is itself among the listed phases, one from Alexandria.", "No lower state came from starting with parallel spins."]}, "run_times": {"relaxation_and_ground_state": ["The learned potential PET-MAD, first guess at the structure, which DFT may not use (5 atoms): 16 s on 4 vCPUs (AMD EPYC).", "Our DFT code, r²SCAN single point, 5 runs (5 atoms): from 6 s to 11 s (both of those: 448 k-points, spin-polarised, light settings) on 4 vCPUs, summing to 43 s.", "Our DFT code, r²SCAN relaxation (5 atoms, 525 k-points, 5 steps): 15 s on 4 vCPUs (Intel Xeon).", "Our DFT code, r²SCAN relaxation (5 atoms, 972 k-points, 5 steps): 8 s on 16 vCPUs (AMD EPYC).", "Our DFT code, r²SCAN single point with band energies (5 atoms, 525 k-points, bands at 231 k-points): 20 s on 4 vCPUs (Intel Xeon).", "Our DFT code, r²SCAN single point with density of states (5 atoms, 243 k-points, 1,944-point k-mesh for the density of states): 9 s on 4 vCPUs (AMD EPYC).", "Our DFT code, r²SCAN+SOC single point with density of states (5 atoms, 243 k-points, 1,944-point k-mesh for the density of states): 12 s on 16 vCPUs (AMD EPYC).", "Together these used 12 vCPU-minutes."]}}